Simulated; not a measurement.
{"step": "Al(CH3)2Cl* + TaF5* → Al(CH3)2ClF* + TaF4*", "face": "Al₃Ta(110)", "about": "Part of a network of reactions for the thermal atomic layer deposition of Al3Ta on itself. The slab was cut from the crystal at rev-vdW-DF2's lattice (a = 3.846, c = 8.550 Å), and is 8.1 Å thick, with its lowest 57% of atoms held and Al outermost. In rev-vdW-DF2 it had the lowest surface energy of 23 endings of 9 low-index faces that aren't polar, each in its smallest cell, at chemical potentials midway between those of the film's equilibria with its two neighbouring solids. In rev-vdW-DF2's tests of this slab with Cl, CO and an adatom, a finer k-mesh than the energies' moved an energy of adsorption by up to 0.01 eV (0.7%), a wider cell (where the site was the same) by 0.01 eV (0.6%), and more held layers by 0.04 eV (2.3%), where the percentages are of those energies' mean size.", "method": "Plane-wave PAW DFT in our DFT code. rev-vdW-DF2 made the structures and vibrations, from starts that learned potentials proposed, and r²SCAN+rVV10, optB88-vdW and RPBE are single points on those structures. optB88-vdW is close kin to rev-vdW-DF2, so their agreement shows little, and RPBE has no dispersion, so it binds large fragments too weakly. A star marks what is adsorbed. Each fragment is alone in its cell on a clean face, where a film that grows is crowded and rough. Energies are electronic, with no zero-point energy unless they say so. The slab is Al88Ta24, with its lowest 64 atoms held, in a cell of 1.86 nm² by 25 Å, with a dipole correction. Its k-mesh is 2×2 shifted for structures and 3×3 shifted for energies, which are extrapolated from a Gaussian smearing of 0.2 eV. Each energy had a search for lower electronic states. rev-vdW-DF2's also tested for a magnet, and the other methods have spin only where it found one. Wavenumbers are with the slab held still, so by the reduced mass the stretch of a bond to one of its atoms is too low, by up to about half where that atom is much the lighter. Reactants and products are each at their lowest found, and apart, from runs that aren't among those timed here. For a metal complex that any cycle doses, a whole silane, H2, O2, O3 and N2O, that is only among the forms in which it lands from the gas. Atoms count as bonded within 1.22 times the sum of their covalent radii plus 0.1 Å, and hollows of different stacking aren't told apart.", "search": "The learned potential PET-MAD began 18 scans and 40 guesses with the bonds half made, and refined the lowest, which it also tried at 24 other places. Another learned potential climbed from 32 copies of the lowest tops. DFT tried 1 of the lowest paths, and a lower one may exist. Moves between sites and conformers are taken to be faster than the step. One calculator jumped between all these structures, which is the likely cause of any warning on its trajectory's energy.", "known_errors": ["Against 15 barriers of small molecules on Ru, Rh, Ir and NiAl, derived from measurements (three are those of functionals that match molecular beams, one of them RPBE), the mean absolute error was 0.41 eV (46% of the mean size) in rev-vdW-DF2, 0.50 (55%) in r²SCAN+rVV10, 0.35 (39%) in optB88-vdW and 0.16 (18%) in RPBE. On average rev-vdW-DF2 put the 7 from the gas 0.56 eV (77%) too low, the 5 splittings on the surface 0.29 eV (31%) too low and the 3 recombinations 0.28 eV (22%) too high. In rev-vdW-DF2, 29 differences between them of over 0.2 eV (0.87 on average) were 58% off, and 86% had the right sign. So rev-vdW-DF2 missed our pass mark (0.2 eV and 25%, with differences under 50% off and 85% right in sign). RPBE met it. Trends between faces are barely tested. No measured case had a halogen, a precursor or a large ligand, or was on Mo or a silicide.", "In all 26 whole reactions that were checked against tabulated enthalpies (of metal halides, carbonyls and RuO₄), all four methods put the way from the gaseous precursor to the film too far uphill, by a mean 1.6 to 1.9 eV a molecule (47% to 57% of the mean size). Their spread doesn't show this error, and how it's shared among the steps is unknown.", "A random 162 steps were searched again on PET-MAD alone, about three times as hard and from another seed. In rev-vdW-DF2 its top was over 0.1 eV lower (about 14% of a typical barrier) in 24, and that much higher in 11. Only 10 of the lower ones were converged saddles that lead to the products, and those were at most 0.5 eV lower.", "As a test of the program alone, VASP made r²SCAN+rVV10 single points on the same structures for 1099 steps of smaller fragments without spin. Its barriers differed from our DFT code's by a mean 0.004 eV (0.6% of their mean size), and by at most 0.03."], "outcome": "The top is a saddle that was converged on DFT's forces, with a negative curvature along its mode. DFT relaxations from its two sides gave the structures before and after it. Those could stop at 0.05 eV/Å, so either may be a shelf and no true minimum.", "top_above_the_reactants_eV": {"rev-vdW-DF2": 0.29, "r²SCAN+rVV10": 0.3, "optB88-vdW": 0.27, "RPBE": 0.35, "range": "0.08 eV, 26% of their mean size (0.03 eV without RPBE)"}, "reaction_energy_eV": {"rev-vdW-DF2": -0.35, "r²SCAN+rVV10": -0.18, "optB88-vdW": -0.48, "RPBE": -0.75, "range": "0.57 eV, 130% of their mean size (0.30 eV without RPBE)", "signs": "agree"}, "rates": {"about": "By transition-state theory, at kT/h over the highest in free energy of the top and the two sides, with no tunnelling, diffusion or count of equivalent paths. Where two fragments meet, a constant is per site, and is to be multiplied by both coverages. The adsorbate's atoms vibrate harmonically on a rigid slab, with imaginary modes and those under 50 cm⁻¹ raised to that, which understates the entropy of what is loosely bound.", "°C": [200, 300, 400], "forward": {"rev-vdW-DF2_zero_point_change_to_the_top_eV": -0.01, "rev-vdW-DF2_prefactor_over_the_top_at_300_°C_per_s": "3.7e+12", "log10_rate_constant_per_s": {"rev-vdW-DF2": [9.6, 10.1, 10.5], "r²SCAN+rVV10": [9.5, 10.0, 10.4], "optB88-vdW": [9.7, 10.3, 10.6], "RPBE": [8.9, 9.6, 10.0], "range": [0.8, 0.7, 0.6], "range_without_RPBE": [0.2, 0.3, 0.2]}}, "backward": {"rev-vdW-DF2_zero_point_change_to_the_top_eV": 0.0, "rev-vdW-DF2_prefactor_over_the_top_at_300_°C_per_s": "9.6e+10", "log10_rate_constant_per_s": {"rev-vdW-DF2": [4.1, 5.3, 6.1], "r²SCAN+rVV10": [5.8, 6.7, 7.3], "optB88-vdW": [2.9, 4.3, 5.3], "RPBE": [-0.8, 1.3, 2.7], "range": [6.6, 5.4, 4.6], "range_without_RPBE": [2.9, 2.4, 2.0]}}}, "in_rev-vdW-DF2": {"apart": {"Al(CH3)2Cl*": "Al to 3 Al and 1 Ta; C to 1 Al; Cl to 1 Al", "TaF5*": "Ta to 4 Al and 1 Ta; F to 1 Al (×4)", "Al(CH3)2ClF*": "Cl to 1 Al; F to 1 Al", "TaF4*": "Ta to 4 Al and 1 Ta; F to 1 Al (×4)"}, "along_the_path": {"before": {"eV_against_the_top_on_the_structures_mesh": -0.21, "parting_Ta11–F16_Å": 2.17, "forming_Al1–F16_Å": 2.95, "bonded": "Al to 3 Al and 1 Ta; C to 1 Al; Cl to 1 Al; Ta to 4 Al and 1 Ta; F to 1 Al (×4)"}, "top": {"eV_against_the_top_on_the_structures_mesh": 0.0, "parting_Ta11–F16_Å": 2.77, "forming_Al1–F16_Å": 2.34, "bonded": "Al to 4 Al and 1 Ta; C to 1 Al; Cl to 1 Al; Ta to 4 Al and 1 Ta; F to 1 Al (×4)"}, "after": {"eV_against_the_top_on_the_structures_mesh": -0.28, "parting_Ta11–F16_Å": 3.35, "forming_Al1–F16_Å": 1.86, "bonded": "Al to 2 Al and 1 Ta; C to 1 Al; Cl to 2 Al; Ta to 4 Al and 1 Ta; F to 1 Al (×4)"}}, "at_the_top": {"bonds_to_the_slab_Å": {"Al1–Al(s)": [2.75, 2.89, 3.04, 3.14], "Al1–Ta(s)": [2.86], "C2–Al(s)": [2.19], "Cl10–Al(s)": [2.33], "Ta11–Ta(s)": [2.7], "Ta11–Al(s)": [2.94, 2.97, 3.08, 3.11], "F12–Al(s)": [1.97], "F14–Al(s)": [1.83], "F15–Al(s)": [2.01], "F16–Al(s)": [1.77]}, "own_bonds_Å": {"Al1–C2": 2.2, "Al1–C6": 1.98, "Al1–Cl10": 2.53, "Ta11–F12": 2.02, "Ta11–F13": 1.89, "Ta11–F14": 2.13, "Ta11–F15": 2.02, "Al1–F16": 2.34}, "bader_charge_e": -3.01, "bader_charges_e": {"Al1": 1.72, "C2": -0.9, "C6": -0.68, "Cl10": -0.86, "Ta11": 1.68, "F12": -0.81, "F13": -0.66, "F14": -0.85, "F15": -0.81, "F16": -0.92}, "work_function_eV": {"clean": 4.01, "with_it": 4.25}, "d_band_centre_of_the_bonded_atoms_when_clean_eV": 0.47, "largest_move_of_a_slab_atom_Å": 0.21, "wavenumbers_cm-1": "139i 62 66 82 89 92 98 106 136 148 155 159 170 186 195 200 211 224 234 240 251 269 275 316 362 387 409 450 466 472 505 604 606 635 642 703 1182 1208 1372 1380 1395 1399 2894 2911 2941 2973 3003 3024", "structure_Å": "Al1 0.00 0.00 1.60; C2 0.03 2.06 2.36; H3 0.72 2.92 2.35; H4 0.48 1.46 3.18; H5 -0.96 2.40 2.70; C6 0.45 -1.38 2.94; H7 1.45 -1.80 2.78; H8 -0.28 -2.21 2.95; H9 0.43 -0.94 3.96; Cl10 -2.42 -0.21 2.29; Ta11 4.72 1.70 1.55; F12 6.72 1.76 1.86; F13 3.23 2.50 2.39; F14 5.25 3.75 1.80; F15 4.85 -0.28 1.94; F16 2.32 0.32 1.67; Ta(s) -0.06 -0.16 -1.26; Al(s) -0.29 -2.67 -0.05; Al(s) 0.10 2.35 0.19; Al(s) 2.28 0.65 -0.06; Al(s) -2.46 -0.97 0.09; Ta(s) 4.70 1.58 -1.15; Al(s) 4.97 4.21 0.05; Al(s) 4.57 -1.02 0.09; Al(s) 7.21 2.33 0.04"}}, "notes": ["Whatever has over nine atoms other than H is in a wider cell than the rest. Each energy is taken against its own cell's clean slab.", "Past the top further bonds part, to give Al(CH3)2F* + TaF4* + Cl*, so the path doesn't end at the equation's products, and any backward rate follows only from detailed balance."], "run_times": ["a search for a fragment's poses with the learned potential PET-MAD (122 atoms): 857 s on 16 vCPUs (Intel Xeon).", "a search for a step's saddles with the learned potential PET-MAD (128 atoms): 2,820 s on 16 vCPUs (AMD EPYC).", "rev-vdW-DF2 search for a saddle and its ends in our DFT code, with the learned potential PET-MAD choosing the steps (128 atoms): 1,030 s on 16 vCPUs (AMD EPYC).", "rev-vdW-DF2 relaxation of a slab in our DFT code (112 atoms): 74 s on 16 vCPUs (AMD EPYC).", "rev-vdW-DF2 single point on a slab in our DFT code, with a search for lower electronic states, 3 runs (112 to 128 atoms): 47 to 357 s each on 16 vCPUs (AMD EPYC, Intel Xeon).", "r²SCAN+rVV10 single point on a slab in our DFT code, with a search for lower electronic states, 2 runs (112 to 128 atoms): 154 to 224 s each on 16 vCPUs (AMD EPYC).", "optB88-vdW single point on a slab in our DFT code, with a search for lower electronic states, 2 runs (112 to 128 atoms): 84 to 110 s each on 16 vCPUs (AMD EPYC).", "RPBE single point on a slab in our DFT code, with a search for lower electronic states, 2 runs (112 to 128 atoms): 47 to 113 s each on 16 vCPUs (AMD EPYC, Intel Xeon).", "searches for saddles and their ends with a learned potential, and not DFT (128 atoms): 17 s on one shared H100.", "rev-vdW-DF2 force constants of an adsorbate by finite differences in our DFT code, 3 runs (128 atoms): 785 to 3,630 s each on 16 vCPUs (AMD EPYC, Intel Xeon)."]}